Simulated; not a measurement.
{"formula": "Ca2Ni4IrSb3", "space_group": "P-4m2", "property": "relaxed structure and formation energy", "method": {"name": "r²SCAN", "program": "dft", "known_error": "On magnetic metals in our tests, it missed measured formation enthalpies by 0.08 eV per atom and volumes by 2% on average. Its competing phases and elements may have used any of our builds. Put on one zero, their energies agreed within 0.13 meV per atom in nine of ten, but about one magnetic run in fifty ended in another state."}, "notes": ["A learned potential took the relaxation's first steps, and DFT finished it. No distortion of lower symmetry was looked for, except any that an order of spins or orbitals brings, so the crystal may be unstable against one.", "The values with spin–orbit coupling rest on a further run, with no atom moved and the spins started along c. All the others leave it out.", "The hull is built from a list of measured and predicted phases of these elements, in the same method. Most of those were relaxed by a learned potential and then loosely by DFT, which in a few left the potential's cell as it was.", "In our tests the cohesive energies of 22 transition metals missed by 0.4 eV per atom on average, and a compound carries its elements' errors in proportion.", "The states at the Fermi level are averaged over about 0.1 eV.", "A label such as Ni1 counts that element's sites, in the structure's order.", "Our list of phases has no other structure of this formula, so none was compared.", "The magnetic orders were compared without spin–orbit coupling, which is strong on Ir, and can change which is lowest."], "caution": "Some of these results are doubtful; see the notes after them.", "values": {"formation_energy_eV_per_atom": -0.443, "energy_above_hull_meV_per_atom": 80, "cohesive_energy_eV_per_atom": 4.2, "band_gap_eV": 0.0, "states_at_fermi_level_per_eV_per_atom": 0.75, "unenhanced_sommerfeld_coefficient_mJ_per_K2_per_mol_of_atoms": 1.78, "density_g_per_cm3": 7.84, "volume_Å3_per_atom": 18.48, "magnetic_order": "ferromagnetic", "kind_of_order_is_decided_in_this_method": false, "net_moment_μB_per_formula_unit": 1.16, "formation_energy_with_spin_orbit_eV_per_atom": -0.442, "band_gap_with_spin_orbit_eV": 0.0, "dimensions_of_bonding": 3, "is_polar": false, "nearest_neighbours_Å": {"Ni–Ir": 2.49, "Ni–Sb": 2.49, "Ca–Ni": 3.23}, "neighbours": {"Ca": "8 Ni (4 at 3.23 and 4 at 3.36 Å), 6 Sb (4 at 3.24 and 2 at 3.32 Å) and 2 Ir at 3.32 Å [1 more Sb at 3.99 Å]", "Ni1 and Ni2": "4 Sb at 2.51 Å, 4 Ni at 2.98 Å and 4 Ca at 3.36 Å", "Ni3": "2 Ir at 2.49 Å, 3 Sb at 2.49 Å and 4 Ca at 3.23 Å", "Ir": "4 Ni at 2.49 Å, 4 Sb at 2.98 Å and 4 Ca at 3.32 Å [distorted cuboctahedron]", "Sb1": "4 Ni at 2.49 Å, 4 Ir at 2.98 Å and 4 Ca at 3.32 Å [distorted cuboctahedron]", "Sb2": "5 Ni (1 at 2.49 and 4 at 2.51 Å) and 4 Ca at 3.24 Å"}, "lowest_mixture_of_other_formulas": [{"formula": "Ni", "share_of_atoms": 0.4}, {"formula": "Ca4Sb3", "space_group": "Pbam", "share_of_atoms": 0.318, "formation_energy_eV_per_atom": -1.208, "structure_is_by_analogy": true}, {"formula": "IrSb2", "space_group": "P2_1/c", "share_of_atoms": 0.204, "formation_energy_eV_per_atom": -0.434, "structure_is_from": "the Materials Project"}, {"formula": "Ca4Ir7Sb6", "space_group": "Im-3m", "share_of_atoms": 0.077, "formation_energy_eV_per_atom": -0.648, "structure_is_by_analogy": true}], "energy_above_that_mixture_meV_per_atom": 80}, "structure": {"cell": {"a": 4.22, "c": 10.377}, "sites": [["Ca", "2g", 0, 0.5, 0.2525], ["Ni", "1a", 0, 0, 0], ["Ni", "1b", 0.5, 0.5, 0], ["Ni", "2g", 0, 0.5, 0.6279], ["Ir", "1c", 0.5, 0.5, 0.5], ["Sb", "1d", 0, 0, 0.5], ["Sb", "2g", 0, 0.5, 0.8683]], "relaxed_in": "r²SCAN", "before_relaxation": {"source": "a calculated one from the Alexandria database", "space_group": "P-4m2", "cell": {"a": 4.211, "c": 10.622}, "sites": [["Ca", "2g", 0, 0.5, 0.2546], ["Ni", "1a", 0, 0, 0], ["Ni", "1b", 0.5, 0.5, 0], ["Ni", "2g", 0, 0.5, 0.6327], ["Ir", "1c", 0.5, 0.5, 0.5], ["Sb", "1d", 0, 0, 0.5], ["Sb", "2g", 0, 0.5, 0.8675]]}}, "notes_on_the_results": {"notes": ["The formation energy is relative to fcc Ca, ferromagnetic fcc Ni, fcc Ir and rhombohedral Sb.", "The magnetic order is undecided, since the lowest states are too close to rank with confidence. DFT often gives a metal weak moments that the real one lacks, so this one's may not be real.", "Its states at the Fermi level have no value with spin–orbit coupling, since the ground state and the further runs with it and without it don't all have the same net moment, which may or may not be the coupling's doing."]}, "run_times": {"relaxation_and_ground_state": ["The learned potential PET-OMat, first guess at the structure, which DFT may not use (10 atoms): 10 s on 4 vCPUs (AMD EPYC).", "r²SCAN single point, 6 runs (10 atoms): from 23 s (196 k-points, light settings) to 66 s (196 k-points, spin-polarised, light settings) on 4 vCPUs (Intel Xeon), summing to 4.1 min.", "r²SCAN single point, 8 runs (spin-polarised): from 11 s (10 atoms, 486 k-points) to 5.4 min (20 atoms, 288 k-points) on 16 vCPUs, summing to 11 min.", "r²SCAN relaxation, 2 runs (spin-polarised): 21 s (10 atoms, 196 k-points, 4 steps) and 5.9 min (20 atoms, 288 k-points, 5 steps) on 16 vCPUs (Intel Xeon).", "r²SCAN single point (20 atoms, 108 k-points, spin-polarised, light settings): 4.2 min on 16 vCPUs (Intel Xeon).", "r²SCAN single point with band energies (10 atoms, 576 k-points, bands at 126 k-points, spin-polarised): 51 s on 16 vCPUs (Intel Xeon).", "r²SCAN single point with density of states (10 atoms, 147 k-points, 1,176-point k-mesh for the density of states, spin-polarised): 37 s on 16 vCPUs (Intel Xeon).", "r²SCAN+SOC single point with density of states (10 atoms, 147 k-points, 1,176-point k-mesh for the density of states): 34 s on 16 vCPUs (AMD EPYC).", "Together these used 6.6 vCPU-hours."]}}